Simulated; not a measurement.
{"formula": "Pd2HfGa", "space_group": "Fm-3m", "property": "a structure, formation energy and energy above competing phases from up to four learned potentials", "method": {"name": "a look by learned potentials, starting from the crystal as relaxed in r²SCAN", "program": "UPET 0.3.1; MACE 0.3.16; ASE 3.30", "run_in": "the learned potential PET-MAD", "as_run": ["Learned potentials relaxed the crystal again, with its symmetry kept, so the structure and all values here come from their relaxations and not from DFT's. They give no moments and no gap. This is PET-MAD's structure."], "in_general": "Up to four learned potentials, and not DFT, relax the crystal, its elements and its likeliest competing phases: PET-MAD 1.6 and PET-OMATPES, which learned r²SCAN, and PET-OMat and MACE-MPA-0, which learned PBE. The first that suits it gives the values. None has dispersion or tells magnetic orders apart. For nine in ten dense, nonmagnetic crystals, volume was within 1% of r²SCAN's, and energy above competing phases within 25 meV per atom. ASE relaxes each structure, and our own scripts compare their energies. A gas is taken as a solid, with a fixed correction to r²SCAN's gas in the potentials that learned that functional."}, "notes": ["potential | learned from | space group | volume (Å³ per atom) | formation energy (eV per atom) | height above the lowest mixture (meV per atom) | height above the formula's lowest other listed structure (meV per atom)", "Fixed settings of the potentials' relaxations of a crystal and its competing phases, unless a run says otherwise: BFGS moves the atoms and the cell together, in steps of up to 0.15 Å, until the forces are under 0.003 eV/Å or ten energies in a row lie within 0.04 meV per atom. It stops after 300 steps, or fewer in a cell of over 20 atoms, and has then settled only if its energy moved by under 2 meV per atom in the last fifth of those steps."], "structure": {"cell": {"a": 6.375}, "sites": [["Pd", "8c", 0.25, 0.25, 0.25], ["Hf", "4a", 0, 0, 0], ["Ga", "4b", 0.5, 0.5, 0.5]], "relaxed_in": "r²SCAN", "starting_structure": "a calculated one from the Alexandria database"}, "values": {"volume_in_a_learned_potential_at_its_own_relaxed_structure_in_Å³_per_atom": 16.12, "formation_energy_in_a_learned_potential_at_its_own_relaxed_structures_in_eV_per_atom": -0.746, "energy_above_competing_phases_in_a_learned_potential_at_its_own_relaxed_structures_in_meV_per_atom": 37}, "notes_on_the_results": {"notes": ["Learned potentials relaxed the crystal again, with its symmetry kept, so the structure and all values here come from their relaxations and not from DFT's. They give no moments and no gap. This is PET-MAD's structure.", "Relaxed Pd₂HfGa: space group Fm-3m, 4 atoms in the primitive cell, 16.12 Å³ per atom, 11.88 g/cm³", "{\"group\": \"Fm-3m\", \"cell\": {\"a\": 6.365}, \"sites\": [[\"Pd\", \"8c\", 0.25, 0.25, 0.25], [\"Hf\", \"4a\", 0, 0, 0], [\"Ga\", \"4b\", 0.5, 0.5, 0.5]]}", "Neighbours: Pd has 4 Hf at 2.76 Å, 4 Ga at 2.76 Å and 6 Pd at 3.18 Å. Hf has 8 Pd at 2.76 Å and 6 Ga at 3.18 Å. Ga has 8 Pd at 2.76 Å and 6 Hf at 3.18 Å.", "PET-MAD | r²SCAN | Fm-3m | 16.12 | −0.746 | 37 | 35", "PET-OMATPES | r²SCAN | Fm-3m | 16.16 | −0.753 | 38 | 23", "PET-OMat | PBE | Fm-3m | 16.57 | −0.720 | 37 | 13", "MACE-MPA-0 | PBE | Fm-3m | 16.54 | −0.740 | 25 | 13", "Each potential's energies are on its own scale. It relaxed the elements too, and the listed phases that were likeliest to compete: 11 compounds of other formulas and one other structure of this formula. In PET-MAD the energy above these competing phases is 37 meV per atom, which is the height above the mixture.", "In PET-MAD and PET-OMATPES, the lowest mixture is 50% HfPdGa (structure by analogy, space group P2_1/m), 33% HfPd₃ (space group P6_3/mmc) and 17% PdGa (from the Materials Project, space group P2_13), by atoms. In PET-OMat, it is 50% HfPdGa (from the Materials Project, space group P-62c), 33% HfPd₃ (from the Materials Project, space group Pm-3m) and 17% PdGa (from the Materials Project, space group P2_13), by atoms. In MACE-MPA-0, it is 50% HfPdGa (from the Materials Project, space group P-62c), 33% HfPd₃ (from the Materials Project, space group P6_3/mmc) and 17% PdGa (from the Materials Project, space group P2_13), by atoms. In each potential, the formula's lowest other listed structure is Pd₂HfGa (from Alexandria, space group P6_3/mmc).", "Relaxing the crystal took 2 steps in PET-MAD, 2 steps in PET-OMATPES (from PET-MAD's result), 3 steps in PET-OMat and 3 steps in MACE-MPA-0."]}, "run_times": {"this_calculation": ["The learned potentials MACE-MPA-0, PET-MAD, PET-OMat and PET-OMATPES, relaxation in each, 18 runs: from 14 s (4 atoms) to 52 s (40 atoms) on 4 vCPUs, summing to 9.4 min."]}}